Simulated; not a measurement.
{"formula": "CaPdPt3B", "space_group": "P6/mmm", "property": "relaxed structure and formation energy", "method": {"name": "r²SCAN", "program": "our DFT code", "known_error": "On alloys and other crystals with few anions or none in our tests, it missed measured formation enthalpies by 0.05 eV per atom and volumes by 1.5% on average. Its competing phases and elements may have used any of our builds. Put on one zero, their energies agreed within 0.13 meV per atom in nine of ten, but about one magnetic run in fifty ended in another state."}, "notes": ["A learned potential took the relaxation's first steps, and DFT finished it. No distortion of lower symmetry was looked for, except any that an order of spins or orbitals brings, so the crystal may be unstable against one.", "The values with spin–orbit coupling rest on a further run, with no atom moved. All the others leave it out. In our tests on six compounds, our DFT code and VASP differed by 0.01 eV per atom on average in the coupling's effect on the formation energy.", "The hull is built from a list of measured and predicted phases of these elements, in the same method. Most of those were relaxed by a learned potential and then loosely by DFT, which in a few left the potential's cell as it was.", "In our tests the cohesive energies of 22 transition metals missed by 0.4 eV per atom on average, and a compound carries its elements' errors in proportion.", "The states at the Fermi level are averaged over about 0.1 eV.", "A label such as Ca1 counts that element's sites, in the structure's order.", "Our list of phases has no other structure of this formula, so none was compared."], "structure": {"cell": {"a": 5.441, "c": 7.577}, "sites": [["Ca", "1a", 0, 0, 0], ["Ca", "1b", 0, 0, 0.5], ["Pd", "2c", "1/3", "2/3", 0], ["Pt", "6i", 0.5, 0, 0.3012], ["B", "2d", "1/3", "2/3", 0.5]], "relaxed_in": "r²SCAN", "before_relaxation": {"source": "a calculated one from the Open Quantum Materials Database", "space_group": "P6/mmm", "cell": {"a": 5.48, "c": 7.636}, "sites": [["Ca", "1a", 0, 0, 0], ["Ca", "1b", 0, 0, 0.5], ["Pd", "2c", "1/3", "2/3", 0], ["Pt", "6i", 0.5, 0, 0.302], ["B", "2d", "1/3", "2/3", 0.5]]}}, "values": {"formation_energy_eV_per_atom": -0.717, "energy_above_hull_meV_per_atom": 0, "cohesive_energy_eV_per_atom": 5.62, "band_gap_eV": 0.0, "states_at_fermi_level_per_eV_per_atom": 0.4, "unenhanced_sommerfeld_coefficient_mJ_per_K2_per_mol_of_atoms": 0.95, "density_g_per_cm3": 12.69, "volume_Å3_per_atom": 16.19, "magnetic_order": "none", "formation_energy_with_spin_orbit_eV_per_atom": -0.695, "band_gap_with_spin_orbit_eV": 0.0, "states_at_fermi_level_with_spin_orbit_per_eV_per_atom": 0.39, "dimensions_of_bonding": 3, "is_polar": false, "nearest_neighbours_Å": {"Pt–B": 2.18, "Pd–Pt": 2.77, "Ca–Pt": 3.11, "Ca–Pd": 3.14}, "neighbours": {"Ca1": "6 Pd at 3.14 Å, 12 Pt at 3.55 Å and 2 Ca at 3.79 Å", "Ca2": "12 Pt at 3.11 Å, 6 B at 3.14 Å and 2 Ca at 3.79 Å", "Pd": "6 Pt at 2.77 Å, 3 Ca at 3.14 Å and 3 Pd at 3.14 Å", "Pt": "2 B at 2.18 Å (92° apart), 5 Pt (4 at 2.72 and 1 at 3.01 Å), 2 Pd at 2.77 Å and 4 Ca (2 at 3.11 and 2 at 3.55 Å)", "B": "6 Pt at 2.18 Å and 3 Ca at 3.14 Å"}, "lowest_mixture_of_other_formulas": [{"formula": "Ca3Pt7B2", "space_group": "R-3m", "share_of_atoms": 0.4, "formation_energy_eV_per_atom": -0.917, "structure_is_by_analogy": true}, {"formula": "CaPt6B2", "space_group": "P6/mmm", "share_of_atoms": 0.3, "formation_energy_eV_per_atom": -0.641, "structure_is_by_analogy": true}, {"formula": "Pd5B", "space_group": "P2_1/c", "share_of_atoms": 0.2, "formation_energy_eV_per_atom": -0.226, "structure_is_from": "the Materials Project"}, {"formula": "CaPt2", "space_group": "Fd-3m", "share_of_atoms": 0.1, "formation_energy_eV_per_atom": -1.024, "structure_is_from": "the Materials Project"}], "energy_above_that_mixture_meV_per_atom": -10}, "notes_on_the_results": {"notes": ["The formation energy is relative to fcc Ca, fcc Pd (ferromagnetic in r²SCAN, unlike the real metal; the moments lower that metal by about 10 meV per Pd atom), fcc Pt and α-rhombohedral B.", "The relaxed crystal is itself among the listed phases, one from OQMD.", "No lower state came from starting with parallel or opposed spins."]}, "run_times": {"relaxation_and_ground_state": ["The learned potential PET-MAD, first guess at the structure, which DFT may not use (12 atoms): 18 s on 4 vCPUs (AMD EPYC).", "Our DFT code, r²SCAN single point, 10 runs (12 atoms): from 11 s (294 k-points, light settings) to 25 s (245 k-points, spin-polarised, light settings) on 4 vCPUs (AMD EPYC), summing to 2.6 min.", "Our DFT code, r²SCAN single point, 4 runs (24 atoms, spin-polarised, light settings): from 15 s (147 k-points) to 25 s (144 k-points) on 16 vCPUs (AMD EPYC), summing to 79 s.", "Our DFT code, r²SCAN relaxation, 2 runs (12 atoms): 8 s (245 k-points, 5 steps) and 14 s (567 k-points, 4 steps) on 16 vCPUs (AMD EPYC).", "Our DFT code, r²SCAN single point with band energies (12 atoms, 294 k-points, bands at 109 k-points): 12 s on 16 vCPUs (AMD EPYC).", "Our DFT code, r²SCAN single point with density of states (12 atoms, 108 k-points, 864-point k-mesh for the density of states): 22 s on 4 vCPUs (AMD EPYC).", "Our DFT code, r²SCAN+SOC single point with density of states (12 atoms, 108 k-points, 864-point k-mesh for the density of states): 27 s on 16 vCPUs (AMD EPYC).", "Together these used 50 vCPU-minutes."]}}